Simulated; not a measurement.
{"formula": "AgMnCl3", "space_group": "R-3", "property": "magnetocrystalline anisotropy and orbital moments", "method": {"name": "r²SCAN with spin–orbit coupling, in the projected form, by second variation", "program": "dft", "known_error": "On insulators with first-row d³ or high-spin d⁵ ions in our tests, it missed the measured anisotropy by up to 0.35 meV per magnetic atom. On eight of those in the DFT code, second variation missed by up to 0.13 meV, which was half of that crystal's measured value, and gave the wrong sign for one with a tiny anisotropy. r²SCAN has no unique form for spins that can tilt. On 60 random magnets with small cells, in the DFT code but with older PAW data and coarser k-meshes, the spin–orbit part in its multicollinear form, which we trust less, differed from the projected form's by a median of 21%, and had the other sign for 6. In the projected form, second variation came within 10% of self-consistent runs for 56 of the 58 of those that had both."}, "notes": ["The anisotropy is for 0 K, and includes the dipolar energy. We haven't tested the orbital moments against measurements.", "The remaining notes are on the crystal's structure and ground state.", "In our tests on five chlorides and bromides, the gap in r²SCAN with a U was up to 1.5 eV too narrow.", "r²SCAN+U can choose the wrong magnetic order, or give one to a crystal that really has none."], "caution": "Some of these results are doubtful; see the notes after them.", "values": {"anisotropy_constant_MJ_per_m3": -0.17, "anisotropy_energy_meV_per_magnetic_atom": -0.12, "easy_plane_at_right_angles_to": "c", "direction_is_clear_of_the_known_error": false, "orbital_moments_μB": {"spins along c": {"Mn": 0.004}, "spins along a": {"Mn": 0.004}}}, "structure": {"cell": {"a": 6.594, "c": 18.2}, "sites": [["Ag", "6c", 0, 0, 0.1384], ["Mn", "6c", 0, 0, 0.3392], ["Cl", "18f", 0.0094, 0.3709, 0.9204]], "relaxed_in": "r²SCAN+U (U = 1.7 eV on Mn)", "starting_structure": "a calculated one, made by putting other elements into a structure from the Materials Project or the Crystallography Open Database and relaxing it with the learned potential PET-OMat"}, "ground_state": {"method": "r²SCAN+U", "program": "dft", "energy_above_hull_meV_per_atom": 7, "magnetic_order": "antiferromagnetic"}, "notes_on_the_results": {"notes": ["In the calculated order, spins are parallel out to 3.81 Å, and opposed in all of the Mn–Mn pairs at 5.85 Å and in none at 6.59 Å. The real crystal's pattern can be another.", "Spin–orbit coupling is added to the collinear state by second variation. In r²SCAN the spin moments within atomic spheres are Mn ±4.46, Cl ±0.06 μB. This calculation leaves out the U, so its moments and gap differ from the ground state's. Without spin–orbit coupling, and on a rough k-mesh, the gap is about 2.9 eV.", "The spins come out lying in the plane at right angles to c. Along c they cost 0.122 meV per magnetic atom more, so K = −0.171 MJ/m³. In our tests on insulators semilocal functionals have missed by as much as this K, so which direction is easiest is in some doubt.", "In meV per magnetic atom, the energy along a less that along c is made of −0.010 from spin–orbit coupling in second variation and −0.112 from the dipolar fields between the atoms (without a sample's shape). Half the change in each element's spin–orbit energy is Ag −0.009, Mn −0.003, Cl +0.002. That splits what two elements cause together equally between them, and would add up to the first part if second order were exact.", "Orbital moments are means over a site's atoms, projected on orthogonalised (Löwdin) atomic orbitals, in second variation, and positive where parallel to the atom's spin.", "The dipolar part is summed over the spin density of the run without spin–orbit coupling. It leaves out each atom's field on itself, taking an atom to be all the points that lie nearest to it. With touching spheres as the atoms, it would be −0.111 meV per magnetic atom, in place of −0.112.", "In its projected form, r²SCAN sees the spin density only along the direction that is being tested, so a tilt of the spins away from that direction has no exchange field.", "The finest k-mesh has 200 points, with a smearing of 0.05 eV. The directions are compared by their free energies at that smearing. The PAW data and the cutoff, of 528 eV, are the defaults of the DFT code."]}, "run_times": {"this_property": ["r²SCAN single point (20 atoms, 25 k-points, spin-polarised): 14 s on 8 vCPUs (Intel Xeon).", "NumPy and SciPy, dipolar sum over the spin density: 15 s on 8 vCPUs (Intel Xeon).", "r²SCAN single point with force-theorem magnetic anisotropy, continued from the converged state, 2 runs (20 atoms, 25 k-points, spin-polarised): 50 s and 2.8 min (200-point k-mesh for the non-self-consistent bands) on 8 vCPUs (Intel Xeon).", "Together these used 33 vCPU-minutes."]}}